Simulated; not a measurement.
{"formula": "ScZr11", "space_group": "P6/mmm", "property": "plasma frequency and Fermi velocity", "method": {"name": "r²SCAN", "program": "The DFT code and BoltzTraP2 26.3.1", "known_error": "In our tests on 28 metals, its plasma frequencies missed the measured ones by 13% in the median and were mostly too high, most of all in the magnets Fe and FeSn, at 1.7 and 2.6 times the measured."}, "notes": ["BoltzTraP2 interpolated the bands from 2940 irreducible k-points. The sums over the Fermi surface are at 300 K, without spin–orbit coupling. The plasma frequency is Drude's, unscreened. All electrons are taken to have one mean free path λ, which isn't calculated. Correlations that make electrons heavier are left out."], "values": {"plasma_frequency_eV": 2.38, "rms_fermi_velocity_1e5_m_per_s": 2.41, "resistivity_times_mean_free_path_1e-16_ohm_m2": 22.9, "lowest_plasma_frequency_eV": 2.25, "highest_plasma_frequency_eV": 2.6, "resistivity_times_mean_free_path_along_best_axis_1e-16_ohm_m2": 21.3, "resistivity_times_mean_free_path_along_worst_axis_1e-16_ohm_m2": 23.8}, "structure": {"cell": {"a": 10.136, "c": 3.154}, "sites": [["Sc", "1a", 0, 0, 0], ["Zr", "2c", "1/3", "2/3", 0], ["Zr", "3f", 0.5, 0, 0], ["Zr", "6m", 0.1723, 0.3446, 0.5]], "relaxed_in": "r²SCAN", "starting_structure": "a calculated one from the Alexandria database"}, "ground_state": {"method": "r²SCAN", "program": "dft", "energy_above_hull_meV_per_atom": 60, "magnetic_order": "none"}, "notes_on_the_results": {"notes": ["The plasma frequency is 2.25 eV in the ab plane and 2.60 along c, with a root mean square of 2.38. On their own k-mesh, these sums have 0.87 states per eV and atom at the Fermi level.", "The resistivity times λ is 23.8 × 10⁻¹⁶ Ω m² in the ab plane and 21.3 along c, with a harmonic mean of 22.9."]}, "run_times": {"this_property": ["r²SCAN single point with band energies (12 atoms, 208 k-points, bands at 40 k-points): 27 s on 4 vCPUs (AMD EPYC).", "r²SCAN single point with band energies, 12 runs (12 atoms, 208 k-points): from 14 s (bands at 88 k-points) to 52 s (bands at 1,110 k-points) on 16 vCPUs, summing to 5.3 min.", "BoltzTraP2, band interpolation and Boltzmann transport, 6 runs (12 atoms): from 3 s (14 bands, 40 irreducible k-points) to 80 s (15 bands, 2,940 irreducible k-points) on 4 vCPUs (Intel Xeon), summing to 1.8 min.", "Together these used 94 vCPU-minutes."]}}